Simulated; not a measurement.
{"formula": "BaPtCuAl5", "space_group": "Imm2", "property": "relaxed structure and formation energy", "method": {"name": "r²SCAN", "program": "dft", "known_error": "On alloys and other crystals with few anions or none in our tests, it missed measured formation enthalpies by 0.05 eV per atom and volumes by 1.5% on average. Its competing phases and elements may have used one too. Put on one zero, their energies agreed within 0.13 meV per atom in nine of ten, but about one magnetic run in fifty ended in another state."}, "notes": ["A learned potential took the relaxation's first steps, and DFT finished it. No distortion of lower symmetry was looked for, except any that an order of spins or orbitals brings, so the crystal may be unstable against one.", "The values with spin–orbit coupling rest on a further run, with no atom moved. All the others leave it out.", "The hull is built from a list of measured and predicted phases of these elements, in the same method. Most of those were relaxed by a learned potential and then loosely by DFT, which in a few left the potential's cell as it was.", "In our tests the cohesive energies of 22 transition metals missed by 0.4 eV per atom on average, and a compound carries its elements' errors in proportion.", "The states at the Fermi level are averaged over about 0.1 eV.", "A label such as Al1 counts that element's sites, in the structure's order.", "The formation energy is relative to bcc Ba, fcc Pt, fcc Cu and fcc Al.", "Our list of phases has no other structure of this formula, so none was compared."], "values": {"formation_energy_eV_per_atom": -0.58, "energy_above_hull_meV_per_atom": 2, "cohesive_energy_eV_per_atom": 4.28, "band_gap_eV": 0.0, "states_at_fermi_level_per_eV_per_atom": 0.28, "unenhanced_sommerfeld_coefficient_mJ_per_K2_per_mol_of_atoms": 0.65, "density_g_per_cm3": 5.71, "volume_Å3_per_atom": 19.31, "magnetic_order": "none", "formation_energy_with_spin_orbit_eV_per_atom": -0.577, "band_gap_with_spin_orbit_eV": 0.0, "states_at_fermi_level_with_spin_orbit_per_eV_per_atom": 0.28, "dimensions_of_bonding": 3, "is_polar": true, "nearest_neighbours_Å": {"Cu–Al": 2.34, "Pt–Al": 2.4, "Ba–Cu": 3.38}, "neighbours": {"Ba": "2 Cu at 3.38 Å, 14 Al at 3.48 to 3.74 Å, 2 Pt at 3.49 Å and 2 Ba at 4.17 Å", "Pt": "7 Al (1 at 2.40, 2 at 2.55 and 4 at 2.58 Å) and 2 Ba at 3.49 Å", "Cu": "7 Al (1 at 2.34, 2 at 2.50 and 4 at 2.61 Å) and 2 Ba at 3.38 Å", "Al1": "1 Cu at 2.34 Å, 1 Pt at 2.40 Å (Cu–Al–Pt 180°), 8 Al (4 at 2.93 and 4 at 3.03 Å) and 2 Ba at 3.63 Å", "Al2": "1 Pt at 2.55 Å, 2 Cu at 2.61 Å, 6 Al at 2.71 to 3.28 Å and 3 Ba (2 at 3.50 and 1 at 3.71 Å)", "Al3": "1 Cu at 2.50 Å, 2 Pt at 2.58 Å, 6 Al at 2.73 to 3.28 Å and 3 Ba (2 at 3.48 and 1 at 3.74 Å)"}, "lowest_mixture_of_other_formulas": [{"formula": "BaCu2Al5", "space_group": "Immm", "share_of_atoms": 0.5, "formation_energy_eV_per_atom": -0.298, "structure_is_from": "Alexandria"}, {"formula": "BaPt2Al5", "space_group": "Immm", "share_of_atoms": 0.5, "formation_energy_eV_per_atom": -0.866, "structure_is_from": "OQMD"}], "energy_above_that_mixture_meV_per_atom": 2}, "structure": {"cell": {"a": 4.165, "b": 7.263, "c": 10.213}, "sites": [["Ba", "2a", 0, 0, 0], ["Pt", "2b", 0, 0.5, 0.2253], ["Cu", "2b", 0, 0.5, 0.7613], ["Al", "2b", 0, 0.5, 0.99], ["Al", "4d", 0, 0.1865, 0.338], ["Al", "4d", 0, 0.1877, 0.659]], "relaxed_in": "r²SCAN", "before_relaxation": {"source": "a calculated one from the Open Quantum Materials Database", "space_group": "Imm2", "cell": {"a": 4.17, "b": 7.295, "c": 10.235}, "sites": [["Ba", "2a", 0, 0, 0], ["Pt", "2b", 0, 0.5, 0.2267], ["Cu", "2b", 0, 0.5, 0.7605], ["Al", "2b", 0, 0.5, 0.9908], ["Al", "4d", 0, 0.1869, 0.3402], ["Al", "4d", 0, 0.1887, 0.6566]]}}, "notes_on_the_results": {"notes": ["The relaxed crystal is itself among the listed phases, one from OQMD.", "No moments survive from a start with parallel spins."]}, "run_times": {"relaxation_and_ground_state": ["The learned potential PET-MAD, first guess at the structure, which DFT may not use (8 atoms): 11 s on 4 vCPUs (AMD EPYC).", "r²SCAN single point, 4 runs (8 atoms): from 14 s (72 k-points, spin-polarised) to 25 s (576 k-points) on 4 vCPUs (AMD EPYC), summing to 77 s.", "r²SCAN relaxation, 2 runs (8 atoms): 11 s (288 k-points, 5 steps) and 17 s (576 k-points, 3 steps) on 16 vCPUs (AMD EPYC).", "r²SCAN single point with band energies (8 atoms, 288 k-points, bands at 244 k-points): 14 s on 16 vCPUs (AMD EPYC).", "r²SCAN single point with density of states (8 atoms, 135 k-points, 1,080-point k-mesh for the density of states): 38 s on 4 vCPUs (AMD EPYC).", "r²SCAN+SOC single point with density of states (8 atoms, 135 k-points, 1,080-point k-mesh for the density of states): 47 s on 16 vCPUs (AMD EPYC).", "Together these used 32 vCPU-minutes."]}}